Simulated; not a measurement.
{"formula": "Li4CrW2SbO12", "space_group": "P1", "property": "refractive index and optical absorption", "method": {"name": "r²SCAN+U by independent particles, moved to HSE06's gap, without excitons, local fields, phonons or spin–orbit coupling", "program": "dft", "known_error": "We have no test on magnets, and in our tests on 54 other crystals with direct gaps over 1.2 eV, it missed the refractive index measured below the gap by 3% on average."}, "notes": ["In a magnet one shift for all transitions is crude, and those within an ion's own shell, which colour many such crystals, are missing. If p, d or f levels of W and Sb form a band edge, spin–orbit coupling mixes them, which can brighten a weak or forbidden transition, though not one that parity forbids, and can shrink the spread between polarisations.", "The onsets share the error of HSE06's gap. In our tests on 44 magnetic insulators of 3d metals, HSE06 missed the measured gap, mostly an edge of absorption, by 0.7 eV on average, and was usually too wide.", "The remaining notes are on the crystal's structure and ground state.", "In our tests on oxides, the gap in r²SCAN with a U missed measured ones by 0.5 eV on average, and was about as often too wide as too narrow.", "r²SCAN+U can choose the wrong magnetic order, or give one to a crystal that really has none."], "values": {"refractive_index_at_long_wavelengths": 2.19, "electronic_permittivity": 4.79, "refractive_index_at_589_nm": 2.27, "refractive_index_at_589_nm_by_polarisation": {"at 18° from a": 2.25, "at 41° from c": 2.25, "at 33° from b": 2.31}, "birefringence_at_long_wavelengths": 0.051, "birefringence_at_589_nm": 0.063, "abbe_number": 19, "onset_of_direct_absorption_at_1_per_μm_eV": 3.45, "onset_above_band_gap_eV": 0.68, "onset_of_direct_absorption_at_10_per_μm_eV": 4.08, "direct_absorption_at_589_nm_per_μm": 0, "efficiency_of_an_ideal_solar_cell_0.5_μm_thick_by_direct_absorption_percent": 1.7}, "structure": {"cell": {"a": 5.067, "b": 5.359, "c": 7.37, "alpha": 85.74, "beta": 89.96, "gamma": 89.98}, "sites": [["Li", "1a", 0, 0, 0], ["Li", "1a", 0.0068, 0.992, 0.4687], ["Li", "1a", 0.5011, 0.6459, 0.0646], ["Li", "1a", 0.5093, 0.5285, 0.4727], ["Cr", "1a", 0.0025, 0.5789, 0.2711], ["W", "1a", 0.0094, 0.5731, 0.771], ["W", "1a", 0.5002, 0.0898, 0.2673], ["Sb", "1a", 0.5069, 0.0804, 0.7657], ["O", "1a", 0.1219, 0.5931, 0.0133], ["O", "1a", 0.1871, 0.896, 0.7067], ["O", "1a", 0.2016, 0.2686, 0.3329], ["O", "1a", 0.3133, 0.7836, 0.3271], ["O", "1a", 0.3216, 0.4026, 0.7048], ["O", "1a", 0.3767, 0.0784, 0.0183], ["O", "1a", 0.6382, 0.0912, 0.5178], ["O", "1a", 0.6821, 0.3922, 0.2177], ["O", "1a", 0.703, 0.7744, 0.8433], ["O", "1a", 0.8035, 0.8953, 0.2164], ["O", "1a", 0.8239, 0.2723, 0.8377], ["O", "1a", 0.8861, 0.5926, 0.5313]], "relaxed_in": "r²SCAN+U (U = 1 eV on Cr and 3 eV on W)", "starting_structure": "a calculated one from the Alexandria database"}, "ground_state": {"method": "r²SCAN+U", "program": "dft", "energy_above_hull_meV_per_atom": 44, "magnetic_order": "antiferromagnetic"}, "notes_on_the_results": {"notes": ["Every transition is moved up by 1.03 eV, which makes the least direct gap 2.83 eV, as in HSE06. The band gap in HSE06 is 2.77 eV, and without phonons nothing is absorbed between the two. The calculated cell, of 40 atoms, is nearly 4 copies of a smaller one, whose bands it folds together, so the least direct gap here may be an indirect gap of that smaller cell.", "The transition across r²SCAN+U's least direct gap is forbidden or nearly so: its Kane energy 2|p|²/m is under 0.01 eV. The first transition at that point whose mean Kane energy is 1 eV or more lies 2.32 eV higher.", "Direct absorption that is under 1 per μm, but can still matter in a thick piece, begins at the least direct gap of 2.83 eV.", "Some polarisation reaches 1 per μm at 3.36 eV, and at 3.61 eV all of them do, a spread of 0.25 eV. The first polarisation lies at 26° from c and the last at 38° from a, 76° apart.", "Up to 10 eV, the mean ε₂, smoothed by 0.1 eV, has peaks of 2.0 at 4.5 eV and 9.0 at 5.7 eV.", "Sunlight (AM1.5G) offers 3.3 mA/cm² above the band gap of 2.77 eV, of which a film 500 nm thick on a mirror, with no reflection at its front, absorbs 0.7 by direct transitions. With only the radiative loss of a perfect absorber with that gap, a film's efficiency would be 1.7%."]}, "run_times": {"this_property": ["HSE06 single point (40 atoms, 16 k-points, spin-polarised): 2.1 min on 16 vCPUs (Intel Xeon).", "r²SCAN+U single point with independent-particle optics (40 atoms, 96 k-points, 268 bands, k·p interpolation between the k-points, spin-polarised): 8.3 min on 16 vCPUs (Intel Xeon).", "r²SCAN+U single point with independent-particle optics (40 atoms, 96 k-points, 1 k-point for the optics, 82 empty bands, spin-polarised): 2.6 min on 16 vCPUs (AMD EPYC).", "Together these used 3.5 vCPU-hours."]}}